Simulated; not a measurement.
{"formula": "CuN3", "space_group": "I4_1/amd", "property": "relaxed structure and ground state", "method": {"name": "r²SCAN", "program": "ABINIT 10.8.3", "in_general": "The crystal is relaxed with density functional theory in ABINIT, a plane-wave PAW code, using r²SCAN, a meta-GGA functional, with spin. DFT starts from a learned potential's guess (PET-MAD or PET-OMat) where that lies near the starting structure, and from the starting structure too where the guess goes far. A few collinear magnetic orders are tried wherever a moment survives, and the relaxation keeps the starting symmetry unless such an order lowers it. All this is at 0 K, for perfectly ordered crystals, without zero-point energy, spin–orbit coupling, a Hubbard U or long-range dispersion forces. ABINIT's PAW files are the JTH set, which was made with PBE.", "caveats": ["r²SCAN makes azides too stable beside N₂. In our tests without dispersion, 11 metal azides all came out below their measured formation enthalpies (Gray and Waddington, 1956, Proc. R. Soc. Lond. A 235, 106), by 0.5 to 1.1 eV for each N₃ group. So an azide can seem stable though the real one would release energy by giving off N₂.", "With this program's PAW files, the formation energies of some oxides, nitrides and fluorides lay 0.04 to 0.07 eV per atom from another program's in tests."]}, "notes": ["r²SCAN makes azides too stable beside N₂. In our tests without dispersion, 11 metal azides all came out below their measured formation enthalpies (Gray and Waddington, 1956, Proc. R. Soc. Lond. A 235, 106), by 0.5 to 1.1 eV for each N₃ group. So an azide can seem stable though the real one would release energy by giving off N₂."], "structure": {"origin_choice": 2, "cell": {"a": 8.415, "c": 5.78}, "sites": [["Cu", "8c", 0, 0, 0], ["N", "8d", 0, 0, 0.5], ["N", "16h", 0, 0.0557, 0.6862]], "relaxed_in": "r²SCAN", "starting_structure": "a measured one from the Crystallography Open Database", "before_relaxation": {"space_group": "I4_1/a", "origin_choice": 2, "cell": {"a": 8.653, "c": 5.594}, "sites": [["Cu", "8c", 0, 0, 0], ["N", "8d", 0, 0, 0.5], ["N", "16f", 0.077, 0.077, 0.375]]}}, "values": {"volume_Å3_per_atom": 12.79, "density_g_per_cm3": 3.43, "formation_energy_eV_per_atom": 0.598, "band_gap_eV": 1.4, "least_direct_gap_eV": 1.4, "magnetic_order": "none"}, "measured": ["The calculation began from the structure of COD 2310148 (Wilsdorf, Acta Crystallographica, 1948, doi:10.1107/S0365110X48000314)."], "notes_on_the_results": {"notes": ["Relaxed CuN₃: space group I4_1/amd, 16 atoms in the primitive cell, 12.79 Å³ per atom, 3.43 g/cm³", "The crystal began in space group I4_1/a with 16 atoms in the primitive cell, and ended within 0.03 Å of this higher symmetry.", "Neighbours: Cu has 6 N (2 at 1.87 and 4 at 2.69 Å, the nearest two 180° apart) [2 more N at 2.89 Å]. N1 has 2 N at 1.17 Å (180° apart). N2 has 1 N at 1.17 Å and 3 Cu (1 at 1.87 and 2 at 2.69 Å). The shortest Cu–Cu distance is 3.31 Å.", "The strongest bonds, judged by their lengths, form chains, and the shortest contact between those is Cu–N at 2.69 Å.", "DFT ends in this structure both from the starting structure and from a learned potential's guess.", "Formation energy: 0.598 eV per atom, from fcc Cu (space group Fm-3m) and N₂ molecules.", "Magnetism: no moments survive from a start with parallel spins.", "Band gap (r²SCAN): 1.40 eV, direct, at Γ."]}, "run_times": {"this_calculation": ["The learned potential PET-MAD, first guess at the structure, which DFT may not use (16 atoms): 13 s on 4 vCPUs (Intel Xeon).", "ABINIT, r²SCAN single point, 2 runs (16 atoms, 32 k-points, spin-polarised, light settings): 6.6 to 7.0 min each on 16 vCPUs.", "The learned potential PET-OMat, finite-difference Hessian to precondition DFT's relaxation, 3 runs (16 atoms): 8 to 10 s each on 4 vCPUs (AMD EPYC), summing to 27 s.", "ABINIT, r²SCAN relaxation, 3 runs (16 atoms): from 34 min (96 k-points, 8 steps) to 57 min (3×3×3 k-mesh, 26 steps) on 16 vCPUs, summing to 2.3 h.", "ABINIT, r²SCAN single point with band energies (16 atoms, 45 k-points, bands at 45 k-points): 3.8 min on 16 vCPUs (AMD EPYC).", "Together these used 41 vCPU-hours."]}}